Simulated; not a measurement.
{"formula": "Pt2B", "space_group": "Fm-3m", "property": "relaxed structure and formation energy", "method": {"name": "r²SCAN", "program": "our DFT code", "known_error": "On alloys and other crystals with few anions or none in our tests, it missed measured formation enthalpies by 0.05 eV per atom and volumes by 1.5% on average. Its competing phases and elements may have used any of our builds. Put on one zero, their energies agreed within 0.13 meV per atom in nine of ten, but about one magnetic run in fifty ended in another state."}, "notes": ["A learned potential took the relaxation's first steps, and DFT finished it. No distortion of lower symmetry was looked for, except any that an order of spins or orbitals brings, so the crystal may be unstable against one.", "The values with spin–orbit coupling rest on a further run, with no atom moved. All the others leave it out. In our tests on six compounds, our DFT code and VASP differed by 0.01 eV per atom on average in the coupling's effect on the formation energy.", "The hull is built from a list of measured and predicted phases of these elements, in the same method. Most of those were relaxed by a learned potential and then loosely by DFT, which in a few left the potential's cell as it was.", "In our tests the cohesive energies of 22 transition metals missed by 0.4 eV per atom on average, and a compound carries its elements' errors in proportion.", "The states at the Fermi level are averaged over about 0.1 eV.", "The formation energy is relative to fcc Pt and α-rhombohedral B."], "structure": {"cell": {"a": 5.373}, "sites": [["Pt", "8c", 0.25, 0.25, 0.25], ["B", "4a", 0, 0, 0]], "relaxed_in": "r²SCAN", "before_relaxation": {"source": "a calculated one from the Open Quantum Materials Database", "space_group": "Fm-3m", "cell": {"a": 5.406}, "sites": [["Pt", "8c", 0.25, 0.25, 0.25], ["B", "4a", 0, 0, 0]]}}, "values": {"formation_energy_eV_per_atom": -0.23, "energy_above_hull_meV_per_atom": 55, "cohesive_energy_eV_per_atom": 6.08, "band_gap_eV": 0.0, "states_at_fermi_level_per_eV_per_atom": 0.24, "unenhanced_sommerfeld_coefficient_mJ_per_K2_per_mol_of_atoms": 0.57, "density_g_per_cm3": 17.17, "volume_Å3_per_atom": 12.92, "magnetic_order": "none", "formation_energy_with_spin_orbit_eV_per_atom": -0.203, "band_gap_with_spin_orbit_eV": 0.0, "states_at_fermi_level_with_spin_orbit_per_eV_per_atom": 0.25, "dimensions_of_bonding": 3, "is_polar": false, "nearest_neighbours_Å": {"Pt–B": 2.33}, "neighbours": {"Pt": "4 B at 2.33 Å and 6 Pt at 2.69 Å [PtB₄ tetrahedron]", "B": "8 Pt at 2.33 Å [BPt₈ cube]"}, "lowest_mixture_of_other_formulas": [{"formula": "Pt3B2", "space_group": "R-3c", "share_of_atoms": 0.556, "formation_energy_eV_per_atom": -0.247, "structure_is_from": "Alexandria"}, {"formula": "Pt3B", "space_group": "P222_1", "share_of_atoms": 0.444, "formation_energy_eV_per_atom": -0.238, "structure_is_by_analogy": true}], "energy_above_that_mixture_meV_per_atom": 13}, "notes_on_the_results": {"notes": ["The crystal lies 55 meV per atom above another structure of this formula, one built by analogy with a form of Pd₂B, in space group Pnnm. That structure has a formation energy of −0.285 eV per atom and 13.1 Å³ per atom, and is listed with 6 atoms in its primitive cell. On its own mesh of k-points, that structure's gap is zero in r²SCAN.", "No lower state came from starting with parallel spins."]}, "run_times": {"relaxation_and_ground_state": ["The learned potential PET-MAD, first guess at the structure, which DFT may not use (3 atoms): 10 s on 4 vCPUs (AMD EPYC).", "Our DFT code, r²SCAN single point, 4 runs (3 atoms): from 4 s (9×9×9 k-mesh, light settings) to 6 s (9×9×9 k-mesh, spin-polarised, light settings) on 4 vCPUs (AMD EPYC), summing to 20 s.", "Our DFT code, r²SCAN relaxation, 2 runs (3 atoms): 8 s (1,024 k-points, 5 steps) and 9 s (5,488 k-points, 4 steps) on 4 vCPUs (AMD EPYC).", "Our DFT code, r²SCAN single point with band energies (3 atoms, 11×11×11 k-mesh, bands at 177 k-points): 8 s on 4 vCPUs (AMD EPYC).", "Our DFT code, r²SCAN single point with density of states (3 atoms, 15×15×15 k-mesh): 10 s on 4 vCPUs (AMD EPYC).", "Our DFT code, r²SCAN+SOC single point with density of states (3 atoms, 15×15×15 k-mesh): 18 s on 4 vCPUs (AMD EPYC).", "Together these used 5.5 vCPU-minutes."]}}